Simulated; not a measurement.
{"series": "Guests making the same hops into vacancies of amorphous Ti₄₂C₁₇N₄₁, in which only the guest changes", "guest": "Re", "host": "amorphous Ti₄₂C₁₇N₄₁", "what": "One Re atom on a site of Ti, hopping into a vacancy of that site's element beside it. A real glass needn't diffuse by vacancies, which can close up, above all when it's warm.", "method": "Plane-wave PAW DFT in our DFT code, in neutral cells at the host's own lattice, with a Gaussian smearing of 0.1 eV and no vibrational terms. r²SCAN relaxed the atoms to about 0.025 eV/Å, and ran climbing-image elastic bands to 0.06, at the one k-point (¼, ¼, ¼) and without the program's default test that a top has only one unstable direction. Its energies are single points with a search for lower electronic states, on a shifted 2×2×2 mesh, with a smooth cutoff centred on 510 eV, and are extrapolated to no smearing. PBEsol and RPBE have the same structures, scaled to the host's volume in that functional, with no relaxation or search of their own, so a very low barrier can come out negative. They start from r²SCAN's state, or for a foreign guest from V to Ni afresh, with a moment on it.", "search": "The learned potential PET-MAD-S 1.6 tried 24 random vacancies, each with up to three of its nearest like atoms. 22 stayed open at both ends of a hop with a barrier, and each took its easiest such hop. r²SCAN ran 12 of them for the host's own atom, and these are among those that it confirmed. So they aren't a fair sample of all its sites, and probably favour that atom over a guest. A guest starts from that atom's band. The potential also relaxed three bowed paths for it, and r²SCAN ran the lowest that went another way, if that was about as low. Other neighbours' hops, and the vacancy's way back round the guest, weren't tried.", "definitions": "The substitution energy is that of exchanging a host atom for the guest, with both elements as reservoirs. It and the binding count from any lower state to which the host relaxed once its atom was put back (host_settled_by_eV). A vacancy's formation energy is against its own element too. The binding is positive where the guest makes the vacancy cheaper to form. The barrier is the path's top over its start. The activation over the host's own atom is the guest's barrier, less that atom's on the same hop and less the binding. An element's reference is its crystal, relaxed in each functional: hexagonal close-packed Re; hexagonal close-packed Ti. A rate is (kT/h) exp(−barrier/kT), with that prefactor assumed, for a guest that is already at the start. It ignores the hop back, and so is no rate of diffusion. Neighbours lie within 0.45 Å of the sum of the two covalent radii. Charges and volumes are Bader's, and are null where the program warned of unstable basins at or beside the guest, and for Be, whose charges proved erratic. Moments are Hirshfeld's, and in a host that is otherwise no magnet a small one on the cell alone may be an artefact. atoms_near lists those within 3.6 Å of the guest, by their x, y and z from it in Å. band is at the one k-point, and gives each image's distance of the guest from its start in Å, and its energy in eV. Of the other bands, an unfinished one was usually stopped as too high, so its top is no saddle, and one to no well ends under 0.05 eV below its top. band's_warnings are the program's own codes. estimated_change_at_a_relaxed_volume_eV comes from the pressures and the bulk modulus, and isn't included in any value.", "lab_check": "This sort of host hasn't been checked. In metallic glasses, changes between guests in the main method's mean activation over the host's own atom missed those in measured activation energies of diffusion by 105% of their size.", "known_errors": "Sites differ, and one guest's barriers in one host scatter by a median 60% of their mean. A missed path leaves a barrier too high. Twice as many bowed paths from another seed moved 48 barriers by a mean of 0.000 eV (0.0% of their mean size). Going from the one k-point to the mesh moved 1309 barriers of voids and vacancies by a mean of 0.05 eV (5% of their mean size), and a 3×3×3 mesh then moved 16 voids' barriers by a mean of 0.02 eV (1% of their mean size). VASP's r²SCAN, on the same structures, differed from 23 barriers by a mean of 0.005 eV (0.5% of their mean size). The test of a top's order left 13 voids' barriers unchanged, 12 of them in metallic glasses. Three more, in trial cells of nitrides, gave no comparison, as the repeat found a lower start. No larger cell was tried.", "the_host": {"cells": "3 periodic cells with no surface, chosen from four or five for a low energy and no strong Bragg peak, though so small a cell can be partly ordered or demixed. Learned potentials quenched them from the melt (NEP89, under 1 GPa, at about 100 K/ps; PET-MAD-S 1.6 at about 800 K/ps), with springs to keep hot anions from pairing. The learned PET-MAD-S 1.6 annealed each briefly and kept whichever of 380 or more local disturbances, swaps of unlike atoms among them, lowered it, and r²SCAN relaxed it to about zero stress. Such a glass can still settle further, and a deposited film can be more porous, less pure or crystalline.", "atoms_in_a_cell": {"C": 20, "N": 50, "Ti": 50}, "in_r²SCAN_without_spin": {"density_g_cm3": 4.28, "one_cell's_rough_bulk_modulus_GPa": 150, "states_at_the_Fermi_level_per_eV_and_atom": 0.25, "mean_Bader_charges_e": {"C": -0.75, "N": -1.59, "Ti": 1.89}}}, "over_the_hops": {"on_Ti_sites": {"substitution_energy_eV": {"count": 4, "mean": {"r²SCAN": 3.45, "PBEsol": 3.13, "RPBE": 3.18}, "r²SCAN's_range": [2.96, 3.93], "r²SCAN's_standard_error": 0.21, "methods'_agreement_beyond_0.05_eV": {"on_each_member's_sign": {"agree": 4, "disagree": 0}, "on_each_pair's_order": {"agree": 6, "disagree": 0}}}, "binding_to_the_vacancy_eV": {"count": 4, "mean": {"r²SCAN": 0.11, "PBEsol": 0.17, "RPBE": 0.15}, "r²SCAN's_range": [-0.19, 0.32], "r²SCAN's_standard_error": 0.13, "methods'_agreement_beyond_0.05_eV": {"on_each_member's_sign": {"agree": 3, "disagree": 0, "too_close_to_tell": 1}, "on_each_pair's_order": {"agree": 5, "disagree": 0, "too_close_to_tell": 1}}}, "barrier_eV": {"count": 4, "mean": {"r²SCAN": 1.99, "PBEsol": 2.12, "RPBE": 1.97}, "r²SCAN's_range": [1.52], "r²SCAN's_standard_error": 0.29, "methods'_agreement_beyond_0.05_eV": {"on_each_member's_sign": {"agree": 4, "disagree": 0}, "on_each_pair's_order": {"agree": 3, "disagree": 1, "too_close_to_tell": 2}}}, "activation_over_the_host's_own_atom_eV": {"count": 4, "mean": {"r²SCAN": 0.48, "PBEsol": 0.57, "RPBE": 0.48}, "r²SCAN's_range": [-0.5, 1.2], "r²SCAN's_standard_error": 0.36, "methods'_agreement_beyond_0.05_eV": {"on_each_member's_sign": {"agree": 4, "disagree": 0}, "on_each_pair's_order": {"agree": 5, "disagree": 0, "too_close_to_tell": 1}}}}}, "hops": [{"hop": 1, "cell": 1, "between_sites_of": "Ti", "barrier_eV": {"r²SCAN": 1.52, "PBEsol": 2.01, "RPBE": 1.51}, "end_over_start_eV": {"r²SCAN": -0.48, "PBEsol": -0.49, "RPBE": -0.54}, "substitution_energy_eV": {"r²SCAN": 3.93, "PBEsol": 3.57, "RPBE": 3.65}, "binding_to_the_vacancy_eV": {"r²SCAN": 0.32, "PBEsol": 0.45, "RPBE": 0.44}, "activation_over_the_host's_own_atom_eV": {"r²SCAN": -0.5, "PBEsol": -0.09, "RPBE": -0.5}, "barrier_of_the_host's_own_atom_eV": {"r²SCAN": 1.7, "PBEsol": 1.65, "RPBE": 1.57}, "vacancy's_formation_energy_with_no_guest_eV": {"r²SCAN": 4.59, "PBEsol": 5.22, "RPBE": 3.99}, "log10_of_the_hop's_rate_per_s": {"100 °C": {"r²SCAN": -7.6, "PBEsol": -14.2, "RPBE": -7.5, "spread": 6.7}, "400 °C": {"r²SCAN": 1.8, "PBEsol": -1.9, "RPBE": 1.8, "spread": 3.7}}, "in_r²SCAN": {"with_no_vacancy": {"distance_from_the_site_Å": 0.1, "neighbours": {"C": {"count": 1, "shortest_Å": 2.15, "mean_Å": 2.15}, "N": {"count": 5, "shortest_Å": 2.02, "mean_Å": 2.11}, "Ti": {"count": 6, "shortest_Å": 2.6, "mean_Å": 2.91}}, "charge_e": 1.65, "volume_Å³": 13.2, "moment_μB": 0.0}, "at_the_start": {"neighbours": {"C": {"count": 1, "shortest_Å": 1.98, "mean_Å": 1.98}, "N": {"count": 4, "shortest_Å": 1.88, "mean_Å": 2.07}, "Ti": {"count": 7, "shortest_Å": 2.86, "mean_Å": 3.09}}, "charge_e": 1.66, "volume_Å³": 14.0, "moment_μB": 0.0}, "at_the_top": {"neighbours": {"C": {"count": 1, "shortest_Å": 1.81, "mean_Å": 1.81}, "N": {"count": 2, "shortest_Å": 1.82, "mean_Å": 1.84}, "Ti": {"count": 7, "shortest_Å": 3.01, "mean_Å": 3.23}}, "charge_e": 1.48, "volume_Å³": 17.8, "moment_μB": 0.3, "cell's_moment_μB": 0.7, "moment's_size_in_each_method_μB": {"r²SCAN": 0.4, "PBEsol": 0.0, "RPBE": 0.2}, "atoms_near": "C -0.49 -1.62 0.64; N -1.52 1.01 -0.06; N 1.64 0.28 -0.81; N 0.91 2.65 1.02; Ti 1.91 2.21 -0.70; Ti -0.46 -2.84 -0.98; Ti -1.07 2.97 0.19; N 2.44 -1.15 1.73; Ti 2.78 -1.32 -1.06; Ti 0.87 -2.46 2.00; C -0.92 0.60 3.11; Ti -2.65 1.03 1.81; Ti -2.24 -2.22 1.52; N 1.56 -3.00 -1.18"}, "moving_most_across_the_top": "the guest", "at_the_end": {"neighbours": {"C": {"count": 2, "shortest_Å": 2.06, "mean_Å": 2.1}, "N": {"count": 3, "shortest_Å": 1.88, "mean_Å": 2.06}, "Ti": {"count": 7, "shortest_Å": 2.7, "mean_Å": 3.0}}, "charge_e": 1.52, "volume_Å³": 13.2, "moment_μB": 0.0}, "jump_Å": 2.04, "neighbours_left_behind": 6, "other_atoms_that_moved_over_1_Å": [], "band": [[0.0, 0.0], [0.0, 0.23], [0.2, 0.68], [1.2, 1.6], [2.0, -0.04], [2.0, -0.19], [2.0, -0.45]], "moved_with_spin": false, "rise_in_the_cell's_pressure_from_start_to_top_GPa": 1.74, "estimated_change_at_a_relaxed_volume_eV": {"barrier": -0.14}}}, {"hop": 2, "cell": 2, "between_sites_of": "Ti", "barrier_eV": {"PBEsol": 2.67, "RPBE": 2.64}, "end_over_start_eV": {"r²SCAN": 2.07, "PBEsol": 2.05, "RPBE": 1.72}, "substitution_energy_eV": {"r²SCAN": 2.96, "PBEsol": 2.71, "RPBE": 2.69}, "binding_to_the_vacancy_eV": {"r²SCAN": -0.19, "PBEsol": -0.08, "RPBE": -0.21}, "activation_over_the_host's_own_atom_eV": {"r²SCAN": 1.2, "PBEsol": 0.91, "RPBE": 1.18}, "barrier_of_the_host's_own_atom_eV": {"PBEsol": 1.84, "RPBE": 1.67}, "vacancy's_formation_energy_with_no_guest_eV": {"r²SCAN": 3.32, "PBEsol": 3.8, "RPBE": 2.87}, "log10_of_the_hop's_rate_per_s": {"100 °C": {"r²SCAN": -25.4, "PBEsol": -23.1, "RPBE": -22.8, "spread": 2.6}, "400 °C": {"r²SCAN": -8.1, "PBEsol": -6.8, "RPBE": -6.6, "spread": 1.5}}, "in_r²SCAN": {"with_no_vacancy": {"distance_from_the_site_Å": 0.2, "neighbours": {"C": {"count": 1, "shortest_Å": 1.85, "mean_Å": 1.85}, "N": {"count": 4, "shortest_Å": 1.95, "mean_Å": 2.06}, "Ti": {"count": 9, "shortest_Å": 2.76, "mean_Å": 3.16}}, "charge_e": 1.58, "volume_Å³": 12.5, "moment_μB": 0.0}, "at_the_start": {"neighbours": {"C": {"count": 1, "shortest_Å": 1.88, "mean_Å": 1.88}, "N": {"count": 4, "shortest_Å": 1.91, "mean_Å": 2.04}, "Ti": {"count": 8, "shortest_Å": 2.78, "mean_Å": 3.14}}, "charge_e": 1.69, "volume_Å³": 12.8, "moment_μB": 0.0, "cell's_moment_μB": 0.5, "atoms_near": "C -1.23 1.24 -0.69; N -0.56 -1.53 -0.99; N 1.74 -0.45 1.02; N 1.26 0.54 -1.56; N -1.11 -0.46 1.73; Ti -2.02 -1.86 0.45; Ti -0.24 0.50 -2.74; Ti -2.49 0.86 1.17; Ti 0.72 -1.60 2.39; N 1.27 2.73 0.14; C -2.08 2.26 -0.86; Ti 2.65 1.77 -0.82; N -0.30 -3.11 1.15; N 2.05 -2.31 -1.31; Ti 3.25 -1.20 -0.10; Ti 0.26 -3.37 -0.80; Ti -0.37 3.41 0.75"}, "at_the_top": {"neighbours": {"C": {"count": 1, "shortest_Å": 1.89, "mean_Å": 1.89}, "N": {"count": 5, "shortest_Å": 2.01, "mean_Å": 2.27}, "Ti": {"count": 7, "shortest_Å": 2.72, "mean_Å": 3.07}}, "charge_e": 1.5, "volume_Å³": 14.0, "moment_μB": 0.5, "cell's_moment_μB": 0.5, "moment's_size_in_each_method_μB": {"r²SCAN": 0.5, "PBEsol": 0.0, "RPBE": 0.0}, "atoms_near": "C -1.27 0.39 -1.35; N -1.07 -1.25 1.15; N 1.73 -1.23 0.39; N 1.23 1.82 -0.49; N -1.48 1.44 1.27; N 1.29 -0.30 -2.14; Ti -0.33 2.70 0.08; Ti -2.77 0.02 0.50; C -2.18 1.38 -1.60; N -0.62 -2.45 -1.70; Ti -0.29 -0.49 -3.04; Ti 0.85 -2.46 1.76; Ti 2.66 0.90 -1.48; Ti -1.71 -2.72 -0.07; Ti 2.81 -0.29 1.74; N 0.98 -1.01 3.04; C -2.09 2.67 -1.09"}, "moving_most_across_the_top": "the guest", "at_the_end": {"neighbours": {"C": {"count": 2, "shortest_Å": 2.2, "mean_Å": 2.32}, "N": {"count": 5, "shortest_Å": 2.06, "mean_Å": 2.13}, "Ti": {"count": 8, "shortest_Å": 2.85, "mean_Å": 3.1}}, "charge_e": 1.56, "volume_Å³": 13.3, "moment_μB": 0.0}, "jump_Å": 2.67, "neighbours_left_behind": 8, "other_atoms_that_moved_over_1_Å": [], "band": [[0.0, 0.0], [1.1, 2.86], [1.4, 2.29], [1.5, 2.09], [1.9, 2.3], [2.2, 2.33], [2.5, 1.72], [2.7, 1.44], [2.8, 1.43], [2.9, 1.62], [2.7, 2.05]], "band's_warnings": ["neb_end_point"], "moved_with_spin": false, "rise_in_the_cell's_pressure_from_start_to_top_GPa": -0.09, "estimated_change_at_a_relaxed_volume_eV": {"barrier": 0.0}}}, {"hop": 3, "cell": 2, "between_sites_of": "Ti", "barrier_eV": {"PBEsol": 2.05, "RPBE": 1.89}, "end_over_start_eV": {"r²SCAN": -0.54, "PBEsol": -0.45, "RPBE": -0.43}, "substitution_energy_eV": {"r²SCAN": 3.31, "PBEsol": 3.0, "RPBE": 3.1}, "binding_to_the_vacancy_eV": {"r²SCAN": 0.32, "PBEsol": 0.29, "RPBE": 0.32}, "activation_over_the_host's_own_atom_eV": {"r²SCAN": 0.7, "PBEsol": 0.89, "RPBE": 0.75}, "barrier_of_the_host's_own_atom_eV": {"r²SCAN": 0.81, "PBEsol": 0.87, "RPBE": 0.83}, "vacancy's_formation_energy_with_no_guest_eV": {"r²SCAN": 4.2, "PBEsol": 4.57, "RPBE": 3.5}, "log10_of_the_hop's_rate_per_s": {"100 °C": {"r²SCAN": -11.8, "PBEsol": -14.8, "RPBE": -12.7, "spread": 3.0}, "400 °C": {"r²SCAN": -0.6, "PBEsol": -2.2, "RPBE": -1.0, "spread": 1.6}}, "in_r²SCAN": {"with_no_vacancy": {"distance_from_the_site_Å": 0.1, "neighbours": {"C": {"count": 2, "shortest_Å": 2.26, "mean_Å": 2.27}, "N": {"count": 5, "shortest_Å": 2.08, "mean_Å": 2.16}, "Ti": {"count": 9, "shortest_Å": 2.64, "mean_Å": 2.97}}, "charge_e": 1.21, "volume_Å³": 13.1, "moment_μB": 0.0}, "at_the_start": {"neighbours": {"C": {"count": 2, "shortest_Å": 2.14, "mean_Å": 2.23}, "N": {"count": 5, "shortest_Å": 2.09, "mean_Å": 2.17}, "Ti": {"count": 8, "shortest_Å": 2.63, "mean_Å": 3.0}}, "charge_e": 1.3, "volume_Å³": 13.4, "moment_μB": 0.0, "atoms_near": "N -1.26 1.62 -0.37; N -0.98 -1.67 0.81; C 1.73 -0.62 -1.10; N 1.13 -0.91 1.59; N -1.39 -0.67 -1.56; N 1.03 1.75 1.08; C -1.42 -0.72 1.69; Ti 0.05 0.65 2.55; Ti 1.00 -2.51 0.14; Ti -1.05 1.29 -2.33; Ti -2.56 0.99 0.99; N 2.67 -1.34 -0.61; Ti -0.44 2.98 0.86; Ti -1.82 -2.45 -0.79; Ti -0.05 -1.60 -2.84; Ti 1.80 0.74 -2.70; N -1.51 2.04 2.27; N -0.17 -3.15 -1.38"}, "at_the_top": {"neighbours": {"C": {"count": 1, "shortest_Å": 2.12, "mean_Å": 2.12}, "N": {"count": 5, "shortest_Å": 2.06, "mean_Å": 2.32}, "Ti": {"count": 7, "shortest_Å": 2.66, "mean_Å": 3.02}}, "charge_e": 0.75, "volume_Å³": 17.2, "moment_μB": 0.0}, "moving_most_across_the_top": "the guest", "at_the_end": {"neighbours": {"C": {"count": 3, "shortest_Å": 2.09, "mean_Å": 2.2}, "N": {"count": 4, "shortest_Å": 2.07, "mean_Å": 2.11}, "Ti": {"count": 6, "shortest_Å": 2.69, "mean_Å": 2.95}}, "charge_e": 1.39, "volume_Å³": 13.2, "moment_μB": 0.0}, "jump_Å": 2.53, "neighbours_left_behind": 10, "other_atoms_that_moved_over_1_Å": [], "band": [[0.0, 0.0], [0.4, 0.58], [1.0, 0.97], [1.3, 1.6], [1.8, 1.78], [2.1, 1.08], [2.4, 0.53], [2.5, -0.62]], "moved_with_spin": false, "rise_in_the_cell's_pressure_from_start_to_top_GPa": -0.41, "estimated_change_at_a_relaxed_volume_eV": {"barrier": 0.0}}}, {"hop": 4, "cell": 3, "between_sites_of": "Ti", "barrier_eV": {"r²SCAN": 1.79, "PBEsol": 1.76, "RPBE": 1.82}, "end_over_start_eV": {"r²SCAN": 0.16, "PBEsol": 0.09, "RPBE": 0.28}, "substitution_energy_eV": {"r²SCAN": 3.6, "PBEsol": 3.26, "RPBE": 3.29}, "binding_to_the_vacancy_eV": {"r²SCAN": -0.02, "PBEsol": 0.03, "RPBE": 0.07}, "activation_over_the_host's_own_atom_eV": {"r²SCAN": 0.52, "PBEsol": 0.58, "RPBE": 0.5}, "barrier_of_the_host's_own_atom_eV": {"r²SCAN": 1.29, "PBEsol": 1.15, "RPBE": 1.25}, "vacancy's_formation_energy_with_no_guest_eV": {"r²SCAN": 3.02, "PBEsol": 3.43, "RPBE": 2.49}, "log10_of_the_hop's_rate_per_s": {"100 °C": {"r²SCAN": -11.2, "PBEsol": -10.9, "RPBE": -11.7, "spread": 0.8}, "400 °C": {"r²SCAN": -0.2, "PBEsol": 0.0, "RPBE": -0.5, "spread": 0.5}}, "in_r²SCAN": {"with_no_vacancy": {"distance_from_the_site_Å": 0.1, "neighbours": {"C": {"count": 3, "shortest_Å": 1.99, "mean_Å": 2.11}, "N": {"count": 4, "shortest_Å": 1.98, "mean_Å": 2.15}, "Ti": {"count": 6, "shortest_Å": 2.7, "mean_Å": 2.93}}, "charge_e": 1.43, "volume_Å³": 13.2, "moment_μB": 0.0, "cell's_moment_μB": 0.3}, "at_the_start": {"neighbours": {"C": {"count": 3, "shortest_Å": 1.98, "mean_Å": 2.06}, "N": {"count": 3, "shortest_Å": 1.91, "mean_Å": 2.05}, "Ti": {"count": 5, "shortest_Å": 2.71, "mean_Å": 2.95}}, "charge_e": 1.57, "volume_Å³": 13.5, "moment_μB": 0.0, "atoms_near": "N -1.72 0.81 -0.15; N 0.89 1.48 -0.96; C 1.31 -0.26 1.47; C -0.84 -1.88 -0.13; C -0.48 -1.40 -1.52; N 2.06 -0.80 0.47; Ti -0.81 2.51 -0.59; Ti 1.10 -2.56 -0.25; Ti -2.62 -0.95 -0.57; N 0.26 2.40 1.53; Ti 2.03 2.19 0.63; Ti 0.72 1.05 3.07"}, "at_the_top": {"neighbours": {"C": {"count": 2, "shortest_Å": 2.05, "mean_Å": 2.15}, "N": {"count": 3, "shortest_Å": 1.87, "mean_Å": 2.02}, "Ti": {"count": 8, "shortest_Å": 2.69, "mean_Å": 3.12}}, "charge_e": 1.37, "volume_Å³": 14.4, "moment_μB": 0.0, "atoms_near": "N 0.01 1.69 0.80; N 1.42 -1.46 -0.07; C -1.74 -1.08 0.01; N -0.07 -0.34 -2.13; C -1.38 -1.17 1.34; Ti -2.06 -0.19 -1.72; Ti 0.02 -2.38 -1.26; Ti 0.44 -2.15 1.71; N 1.28 -0.34 2.60; N 1.55 1.93 -1.61; Ti 2.78 -0.83 1.31; Ti 1.16 1.80 2.47; C 0.56 -1.20 -3.02; Ti 1.88 0.38 -2.77; Ti 1.10 3.26 -0.18; Ti -1.47 2.76 1.55; N -2.42 1.79 -1.92"}, "moving_most_across_the_top": "the guest", "at_the_end": {"neighbours": {"C": {"count": 1, "shortest_Å": 2.26, "mean_Å": 2.26}, "N": {"count": 4, "shortest_Å": 1.94, "mean_Å": 2.04}, "Ti": {"count": 8, "shortest_Å": 2.7, "mean_Å": 2.97}}, "charge_e": 1.13, "volume_Å³": 14.9, "moment_μB": 0.0}, "neighbours_left_behind": 7, "other_atoms_that_moved_over_1_Å": [], "band": [[0.0, 0.0], [0.0, 0.03], [0.8, 1.27], [0.8, 1.23], [1.4, 1.07], [1.5, 1.11], [1.6, 1.33], [1.6, 1.51], [2.1, 1.85], [2.7, 0.59], [2.8, 0.21]], "band's_warnings": ["neb_end_point"], "moved_with_spin": false, "rise_in_the_cell's_pressure_from_start_to_top_GPa": -0.74, "estimated_change_at_a_relaxed_volume_eV": {"barrier": -0.01}}}], "run_times": ["r²SCAN relaxations and elastic bands in our DFT code, for a hop into a vacancy, 4 runs (119 atoms): 29 to 48 s each on one H200.", "searches for lower electronic states, and single points in r²SCAN, PBEsol and RPBE, in our DFT code, 7 runs (119 to 120 atoms): 31 to 98 s each on one H200.", "a search for paths on the learned potential PET-MAD-S 1.6, 4 runs (119 atoms): 666 to 842 s each on 4 vCPUs (AMD EPYC).", "r²SCAN relaxations and elastic bands in our DFT code, for a hop into a vacancy, 4 runs (119 atoms): 40 to 90 s each on one H100.", "searches for lower electronic states, and single points in r²SCAN, PBEsol and RPBE, in our DFT code, 8 runs (119 to 120 atoms): 29 to 105 s each on one H100.", "r²SCAN relaxations in our DFT code, of a guest on the host's site, 4 runs (120 atoms): 159 to 300 s each on 8 vCPUs (AMD EPYC, Intel Xeon).", "r²SCAN relaxation of an element's crystal in our DFT code, 2 runs (2 atoms): 12 to 13 s each on 8 vCPUs (AMD EPYC).", "PBEsol relaxation of an element's crystal in our DFT code, 2 runs (2 atoms): 8 to 9 s each on 8 vCPUs (AMD EPYC).", "RPBE relaxation of an element's crystal in our DFT code, 2 runs (2 atoms): 8 to 10 s each on 8 vCPUs (AMD EPYC)."]}